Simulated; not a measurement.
{"formula": "YGa", "space_group": "Cmcm", "property": "relaxed structure and ground state", "method": {"name": "PBE0", "program": "dft", "in_general": "The crystal is relaxed with density functional theory in a plane-wave PAW code, using PBE0, a hybrid functional with a quarter of exact exchange, with spin. DFT starts from a learned potential's guess (PET-MAD or PET-OMat) where that lies near the starting structure, and from the starting structure too where the guess goes far. A few collinear magnetic orders are tried wherever a moment survives, and the relaxation keeps the starting symmetry unless such an order lowers it. All this is at 0 K, for perfectly ordered crystals, without zero-point energy, spin–orbit coupling, a Hubbard U or long-range dispersion forces. Here r²SCAN relaxes each crystal first and searches its magnetic orders. PBE0 then relaxes it again on a coarser k-mesh, and its energy is corrected to the usual mesh by the change that r²SCAN shows between the two. In HSE06, where we tested it, that leaves an error of about 2 meV per atom in an insulator, and up to 20 in a metal. Where both functionals give a crystal no moments and a gap of over 0.15 eV, and r²SCAN shows that the coarser mesh displaces its structure, that is corrected in the same way."}, "notes": ["PBE0 began from r²SCAN's result, and ran on a coarser k-mesh. Its energy is corrected to the usual mesh by the change that r²SCAN shows between the two, which in a metal leaves it uncertain by 5 to 20 meV per atom."], "values": {"volume_Å3_per_atom": 24.02, "density_g_per_cm3": 5.48, "formation_energy_eV_per_atom": -0.752, "band_gap_eV": 0.0, "magnetic_order": "none"}, "structure": {"cell": {"a": 4.368, "b": 10.764, "c": 4.087}, "sites": [["Y", "4c", 0, 0.1377, 0.25], ["Ga", "4c", 0, 0.4258, 0.25]], "relaxed_in": "PBE0", "starting_structure": "a measured one from the Crystallography Open Database", "before_relaxation": {"space_group": "Cmcm", "cell": {"a": 4.302, "b": 10.86, "c": 4.073}, "sites": [["Y", "4c", 0, 0.138, 0.25], ["Ga", "4c", 0, 0.417, 0.25]]}}, "measured": ["Measured at an unlisted temperature: a = 4.302 Å, b = 10.860 Å and c = 4.073 Å (Schob and Parthé, Acta Crystallographica 19, 214, 1965; COD 2310244). The relaxed volume is 1.0% larger. In the measured cell, the relaxed fractional coordinates put every atom within 0.10 Å of its measured place."], "notes_on_the_results": {"notes": ["Relaxed YGa: space group Cmcm, 4 atoms in the primitive cell, 24.02 Å³ per atom, 5.48 g/cm³", "Neighbours: Y has 7 Ga (4 at 3.07, 1 at 3.10 and 2 at 3.16 Å) and 6 Y (2 at 3.60 and 4 at 3.85 Å). Ga has 2 Ga at 2.59 Å (104° apart) and 7 Y (4 at 3.07, 1 at 3.10 and 2 at 3.16 Å).", "Formation energy: −0.752 eV per atom, from hcp Y (space group P6_3/mmc, ferromagnetic in the lowest state that our search found in PBE0, unlike the real metal) and α-Ga (space group Cmce).", "Magnetism: no moments. r²SCAN gives moments, which didn't survive in PBE0. Weak ones can be lost as a run starts, so that isn't certain.", "r²SCAN had relaxed the crystal to 23.90 Å³ per atom.", "Band gap (PBE0): none, so it is a metal."]}, "run_times": {"this_calculation": ["r²SCAN single point, 11 runs: from 5 s (4 atoms, 256 k-points) to 25 s (4 atoms, 320 k-points, spin-polarised, light settings) on 4 vCPUs, summing to 2.2 min.", "r²SCAN single point, 2 runs (8 atoms, spin-polarised, light settings): 10 s (192 k-points) and 11 s (256 k-points) on 16 vCPUs (Intel Xeon).", "r²SCAN relaxation, 3 runs (4 atoms, 5 steps): from 9 s (400 k-points, spin-polarised) to 29 s (2,160 k-points, spin-polarised) on 16 vCPUs, summing to 50 s.", "r²SCAN relaxation (4 atoms, 400 k-points, 4 steps): 13 s on 4 vCPUs (Intel Xeon).", "PBE0 single point, 3 runs (4 atoms, 256 k-points): from 99 s to 2.1 min (spin-polarised) on 16 vCPUs (AMD EPYC), summing to 5.6 min.", "PBE0 relaxation (4 atoms, 256 k-points, 5 steps): 3.1 min on 16 vCPUs (AMD EPYC).", "Together these used 2.8 vCPU-hours."]}}